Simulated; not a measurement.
{"subject": "Segregation of S in place of Si to the (114)[1-10] symmetric tilt boundary of WSi2 (C11b)", "series": ["Guests in place of Si at the (114)[1-10] symmetric tilt boundary of WSi2 (C11b), in which the guest changes", "S in place of Si at the grain boundaries of WSi2 (C11b), in which the boundary changes"], "method": "Plane-wave PAW r²SCAN, at a cutoff of 330 eV, with no spin–orbit coupling, zero-point energy or entropy. The periodic cell has 144 sites and one guest for every 0.82 nm² of the boundary, 9.1 Å from its images. Its size is fixed, and its second boundary, whose atoms are held, is 12.0 Å away. The learned potential PET-MAD proposed forms at the boundary from 63 starts. r²SCAN relaxed 7 of those forms, mostly the likeliest to be lowest. The perfect crystal, in a cell of 81 sites, was searched likewise. Throughout, the perfect crystal included, the guest replaces one Si atom. It may prefer another sort of site, which isn't compared here. A guest beside a vacancy wasn't tried, and a large one may lie lower there. Relaxations ran to 0.015 eV/Å, looser than the program's default, on 4 k-points with a Gaussian smearing of 0.25 eV. Each energy is a single point on 29 k-points, at a smearing of 0.15 eV, with a search for lower electronic states, extrapolated to no smearing. In those the program solves a few k-points and interpolates to the rest, which isn't its default, and the search's trials take a coarser mesh. The other cells' meshes are about as dense. The other methods are such single points on r²SCAN's lowest structures, scaled to their own volume of WSi2: PBEsol (330 eV, lengths × 0.9988) and RPBE (330 eV, lengths × 1.011). Neighbours are an element's atoms up to 1.25 times as far as its nearest. A segregation energy is a form's energy less that of the guest's lowest form in the perfect crystal, so a negative one means that the boundary binds it. The perfect crystal's lowest form was also relaxed in r²SCAN in a cell of 432 sites. That changes its lowest energy by -0.09 eV in r²SCAN, +0.00 eV in PBEsol and +0.02 eV in RPBE, and the segregation energies count from there. Whether the guest would dissolve or precipitate isn't tested.", "known_errors": "In our tests on 6 cases in conducting compounds, twice the area moved the lowest segregation energy by 0.03 eV on average (3% of the mean size, and at most 0.05 eV), and the change in the work of separation by 0.02 eV on average (2% of the mean size, and at most 0.03 eV). Harder searches on other potentials found a form over 0.05 eV lower, in the bulk or at the boundary, in 1 of 20 random cases, and on the faces in 1 of 20. The wider cells were of NiAl, RuAl and TiN, the searches were in those, ZrN and TaN, and neither had a silicide or an antisite. In MoSi2 and WSi2 a defect's energy can converge slowly with the cell's size. So a weak binding's sign may differ at a lower coverage. ", "lab_check": "Too few measurements could be compared to pass or fail our segregation energies in conducting compounds. Against the only one, a loosely measured free energy in NiAl, r²SCAN bound the guest too strongly, by 438% of the measured size.", "clean_boundary": {"method": "r²SCAN", "crystal": "C11b", "disorientation_deg": 81.48, "energy_J_m2": 2.038, "excess_volume_A": 0.17, "work_of_separation_J_m2": 3.56, "roomiest_hole_radius_A": 2.04, "roomiest_hole_radius_in_the_bulk_A": 1.74, "repeat_in_coincidence_cells": 1, "found_by": "A search of 1,028 trials on interatomic potentials, ranked by the learned PET-MAD, varied the grains' slide, the boundary's number of atoms and its repeat, at the crystal's composition. r²SCAN relaxed the lowest candidates, and this is the lowest of those that ended soundly, or the simplest that ties with it. Another form lies within 3% of its energy."}, "in_the_perfect_crystal": [{"form": "in place of Si", "r²SCAN": {"site_without_the_guest": {"neighbours": "9 Si at a mean 2.88 Å and 5 W at a mean 2.61 Å", "Voronoi_volume_A3": 13.4}, "guest_to_neighbours_A": {"W": [2.57, 2.57, 2.57, 2.57, 2.61], "Si": [2.63, 2.7, 2.7, 2.7, 2.7, 3.22, 3.22, 3.22, 3.22]}, "guest_Voronoi_volume_A3": 13.7, "largest_move_of_the_host_A": 0.08, "guest_Bader_charge_e": -0.9}}], "at_the_boundary": [{"form": "in place of Si, 1.1 Å from the plane (the roomiest site)", "such_places_per_nm2": 3.68, "r²SCAN": {"site_without_the_guest": {"neighbours": "3 Si at a mean 2.56 Å and 5 W at a mean 2.61 Å", "Voronoi_volume_A3": 14.6}, "guest_off_that_site_A": 0.44, "guest_to_neighbours_A": {"W": [2.3, 2.41, 2.41], "Si": [2.41, 2.85, 2.87]}, "guest_Voronoi_volume_A3": 15.1, "largest_move_of_the_host_A": 0.16, "guest_Bader_charge_e": -0.99, "segregation_energy_eV": -1.49}}, {"form": "in place of Si, 0.2 Å from the plane", "such_places_per_nm2": 3.68, "r²SCAN": {"site_without_the_guest": {"neighbours": "5 Si at a mean 2.51 Å and 4 W at a mean 2.65 Å", "Voronoi_volume_A3": 13.5}, "guest_off_that_site_A": 0.34, "guest_to_neighbours_A": {"W": [2.32, 2.43, 2.54], "Si": [2.32, 2.48, 2.49, 2.79, 2.9]}, "guest_Voronoi_volume_A3": 13.7, "largest_move_of_the_host_A": 0.14, "guest_Bader_charge_e": -1.15, "segregation_energy_eV": -1.43}}, {"form": "in place of Si, 1.7 Å from the plane", "such_places_per_nm2": 3.68, "r²SCAN": {"site_without_the_guest": {"neighbours": "6 Si at a mean 2.62 Å and 4 W at a mean 2.60 Å", "Voronoi_volume_A3": 13.4}, "guest_to_neighbours_A": {"Si": [2.35, 2.55, 2.66, 2.86, 2.89], "W": [2.37, 2.51, 2.6]}, "guest_Voronoi_volume_A3": 14.3, "largest_move_of_the_host_A": 0.33, "guest_Bader_charge_e": -1.1, "segregation_energy_eV": -1.28}}, {"form": "in place of Si, 1.9 Å from the plane", "such_places_per_nm2": 3.68, "r²SCAN": {"site_without_the_guest": {"neighbours": "5 W at a mean 2.63 Å and 7 Si at a mean 2.86 Å", "Voronoi_volume_A3": 14.5}, "guest_to_neighbours_A": {"W": [2.39, 2.47, 2.48, 2.76, 2.84], "Si": [2.79, 2.83, 2.83, 2.85, 2.94, 3.19, 3.24, 3.29, 3.34, 3.39]}, "guest_Voronoi_volume_A3": 14.8, "largest_move_of_the_host_A": 0.1, "guest_Bader_charge_e": -0.91, "segregation_energy_eV": -1.09}}, {"form": "in place of Si, 0.7 Å from the plane", "such_places_per_nm2": 3.68, "r²SCAN": {"site_without_the_guest": {"neighbours": "6 Si at a mean 2.59 Å and 4 W at a mean 2.60 Å", "Voronoi_volume_A3": 13.3}, "guest_to_neighbours_A": {"W": [2.36, 2.43, 2.52], "Si": [2.44, 2.49, 2.51, 2.62, 2.75, 2.91]}, "guest_Voronoi_volume_A3": 13.5, "largest_move_of_the_host_A": 0.22, "guest_Bader_charge_e": -1.07, "segregation_energy_eV": -0.87}}, {"form": "in place of Si, 3.5 Å from the plane", "such_places_per_nm2": 3.68, "r²SCAN": {"site_without_the_guest": {"neighbours": "5 Si at a mean 2.59 Å and 5 W at a mean 2.61 Å", "Voronoi_volume_A3": 13.3}, "guest_to_neighbours_A": {"W": [2.47, 2.53, 2.58, 2.6, 2.63], "Si": [2.61, 2.66, 2.7, 2.71, 2.74, 3.22, 3.22, 3.24]}, "guest_Voronoi_volume_A3": 13.5, "largest_move_of_the_host_A": 0.12, "guest_Bader_charge_e": -0.94, "segregation_energy_eV": -0.55}}, {"form": "in place of Si, 1.6 Å from the plane (the tightest site)", "such_places_per_nm2": 3.68, "r²SCAN": {"site_without_the_guest": {"neighbours": "4 Si at a mean 2.48 Å and 5 W at a mean 2.61 Å", "Voronoi_volume_A3": 13.1}, "guest_to_neighbours_A": {"Si": [2.41, 2.43, 2.54, 2.8], "W": [2.48, 2.49, 2.53, 2.55, 2.86]}, "guest_Voronoi_volume_A3": 13.4, "largest_move_of_the_host_A": 0.12, "guest_Bader_charge_e": -1.05, "segregation_energy_eV": -0.48}}], "lowest_form": {"segregation_energy_eV": {"r²SCAN": -1.49, "PBEsol": -1.31, "RPBE": -1.39}, "agreement": "The methods agree on the sign. In r²SCAN, PBEsol and RPBE the boundary binds the guest. They span 0.18 eV, or 12% of the largest."}, "cohesion": {"method": "The cell is parted at the weakest cut that was found for the clean boundary (others may be as weak) by 13 Å of vacuum, with a dipole correction, and relaxed. The change in the work of separation is the guest's energy on the faces less that in its lowest form at the boundary (Rice and Wang's measure), so a positive one strengthens it and a negative one embrittles it. This is ideal brittle parting, with no plasticity, and it matters only as far as the guest gathers there. r²SCAN relaxed 3 of the potential's forms on the faces.", "lab_check": "Too few measurements could be compared to pass or fail our changes to cohesion in conducting compounds. r²SCAN had the right sign for 0 of 2 guests that mechanical tests find to strengthen NiAl's boundaries, or for 2 of 2 with the guest left where the cut finds it. No other compound was checked.", "with_the_guest_in_its_lowest_form_on_or_just_under_either_face": {"form": "in place of Si, in the outermost plane of a face that ends in Si", "r²SCAN": {"site_without_the_guest": {"neighbours": "1 Si at a mean 2.32 Å and 3 W at a mean 2.58 Å"}, "guest_to_neighbours_A": {"Si": [2.45], "W": [2.51, 2.52, 2.58]}, "largest_move_of_the_host_A": 0.08, "guest_Bader_charge_e": -0.9, "change_in_work_function_eV": 0.03, "segregation_energy_eV": -3.25}, "change_in_work_of_separation_eV_per_guest": {"r²SCAN": -1.76, "PBEsol": -1.72, "RPBE": -1.71}, "at_this_coverage": {"r²SCAN": {"J_m2": -0.35, "percent_of_the_clean_work": -9.7}}, "agreement": "The methods agree on the sign. In r²SCAN, PBEsol and RPBE it lowers the work of separation of the boundary. They span 0.05 eV, or 3% of the largest."}, "with_the_guest_left_where_that_cut_finds_it": {"form": "in place of Si, 1.4 Å beneath the outermost plane of a face that ends in Si, though open to the vacuum", "r²SCAN": {"site_without_the_guest": {"neighbours": "2 Si at a mean 2.50 Å and 4 W at a mean 2.60 Å"}, "guest_to_neighbours_A": {"W": [2.46, 2.56, 2.56, 2.58], "Si": [2.64, 2.7, 3.18, 3.18]}, "largest_move_of_the_host_A": 0.25, "guest_Bader_charge_e": -0.85, "change_in_work_function_eV": 0.04, "segregation_energy_eV": -2.82}, "change_in_work_of_separation_eV_per_guest": {"r²SCAN": -1.33, "PBEsol": -1.29, "RPBE": -1.26}, "at_this_coverage": {"r²SCAN": {"J_m2": -0.26, "percent_of_the_clean_work": -7.3}}, "agreement": "The methods agree on the sign. In r²SCAN, PBEsol and RPBE it lowers the work of this parting, which isn't the easiest. They span 0.07 eV, or 5% of the largest."}}, "structure": {"about": "The lowest form at the boundary, relaxed in r²SCAN, in Å, from the guest outwards. The boundary is normal to z.", "cell": [[6.813, -5.988, 0.0], [6.813, 5.988, 0.0], [0.0, 0.0, 24.01]], "atoms": "S 0.00 0.00 0.00; W -1.25 0.52 -1.87; W 0.51 2.35 -0.12; Si 2.13 -1.07 -0.36; W -1.88 0.62 1.37; Si 0.39 1.47 2.42; Si -2.55 -1.19 -0.56; Si 0.41 -2.84 1.07; W 2.66 0.71 1.47; Si 1.00 1.32 -2.68; W 0.37 -1.08 2.97; Si -1.86 -1.89 1.89; Si 0.67 -2.97 -1.35; Si -1.31 -2.05 -2.33; W 0.93 -1.21 -3.25; Si -1.67 2.92 -1.37; Si 2.63 -1.87 1.92; W 3.29 0.53 -1.76; Si -1.89 3.18 1.01; W -1.70 -3.57 -0.15; Si 2.67 3.18 1.02; Si -1.90 -0.21 3.86; Si 2.89 2.92 -1.35; Si -4.32 -0.06 0.39; Si 3.18 -2.01 -2.27; Si -1.32 -0.35 -4.25; W 2.74 -3.53 -0.06; Si 0.39 4.07 1.89; Si -1.91 2.34 3.40; Si -1.29 2.21 -3.77; Si -3.59 1.33 -2.57; Si 0.95 3.96 -2.30; Si 2.64 -0.20 3.88; Si 4.77 -0.08 0.38; Si -0.24 4.79 -0.50; Si 2.63 2.36 3.42; Si 0.35 0.65 4.88; W -3.61 -1.21 -3.21; Si 0.35 -3.65 3.43; Si -4.20 1.51 2.39; W -4.18 -1.04 2.86; Si 3.22 -0.34 -4.20; Si 0.97 0.50 -5.20; Si 0.97 -3.78 -3.72; W 0.35 3.21 4.36; Si 3.26 2.20 -3.74; Si -1.30 -4.69 -2.61; W -1.93 -2.77 4.37; W 0.30 -5.33 1.42; Si 4.88 1.50 2.39; W 0.98 3.06 -4.69; Si 0.35 -1.91 5.35; W -1.31 -2.94 -4.70; W 4.91 -1.08 2.88; W 2.64 -2.78 4.37; W -1.34 4.76 -3.21; W -5.82 0.56 -1.74; Si 0.97 -2.07 -5.67; Si -3.58 0.51 -5.17; W -1.93 1.49 5.83; W 3.23 -2.93 -4.68; Si -4.19 0.65 4.87; W -1.30 1.34 -6.19; W 2.62 1.50 5.85; Si -1.93 -1.08 6.36; Si -1.29 -1.24 -6.69; Si 4.89 0.65 4.87; Si 2.61 -1.08 6.37; Si -1.92 4.06 5.35; Si -3.57 -2.07 -5.66; Si -1.30 3.92 -5.66; Si -4.19 -1.92 5.34; W 3.25 1.34 -6.18; Si -5.86 -0.33 -4.18; Si 0.34 2.33 6.85; W 0.33 -0.22 7.34; W 0.34 -4.50 5.84; Si 3.25 -1.23 -6.67; Si -6.46 -0.21 3.86; Si 0.98 2.18 -7.16; Si 5.51 0.50 -5.18; W 0.98 -0.38 -7.66; W 0.97 -4.64 -6.17; Si -1.93 -3.65 6.85; Si 0.34 4.91 6.36; Si 2.61 -3.65 6.85; Si -1.29 -3.81 -7.15; Si 0.98 4.76 -6.67; Si -3.57 2.19 -7.15; Si 0.35 -2.81 7.82; W -3.56 -0.38 -7.65; W -4.21 -0.21 7.33; Si -1.96 0.65 8.28; Si -1.92 3.18 7.82; Si 2.58 0.65 8.28; Si -1.28 0.49 -8.62; Si 0.98 -2.95 -8.16; Si -1.29 3.04 -8.17; W 4.88 -0.22 7.33; Si 2.62 3.18 7.82; W -1.91 -1.93 8.80; Si 3.26 0.49 -8.61; Si 3.25 3.04 -8.16; W 2.64 -1.93 8.80; W 5.53 -0.38 -7.65; W -1.29 -2.10 -9.14; Si 0.29 1.53 9.42; W 0.36 4.06 8.80; Si 1.00 1.32 -9.64; Si 0.34 -1.11 9.71; Si 0.31 -5.34 8.28; W 3.25 -2.10 -9.14; W 0.98 3.89 -9.14; Si 0.95 -1.26 -10.12; Si -3.54 1.33 -9.63; Si -5.83 0.49 -8.61; Si -4.25 1.53 9.42; Si -4.20 -1.11 9.71; W -2.03 2.31 10.25; Si 4.83 1.53 9.42; Si -1.60 -0.10 10.65; Si -1.27 -4.66 -9.64; W 2.51 2.31 10.25; Si -3.59 -1.26 -10.11; W -1.22 2.17 -10.60; W 0.24 -3.67 10.25; Si 4.88 -1.11 9.71; Si 2.94 -0.10 10.65; Si -1.34 -0.36 -11.00; Si -1.32 4.73 -10.12; W 1.05 -3.82 -10.59; W 3.32 2.17 -10.60; Si 3.21 -0.36 -11.00; Si 1.52 -2.00 11.51; W 0.80 0.41 11.90; Si 1.13 2.92 -11.62; Si -1.15 -3.07 -11.62; Si -3.03 -2.00 11.51; Si -0.76 3.98 11.51; Si -6.14 -0.10 10.65; Si -3.42 2.92 -11.62; W -3.74 0.41 11.90; Si -5.88 -0.36 -11.00; W 5.35 0.41 11.90"}, "run_times": ["relaxations with the learned potential PET-MAD, which propose the guest's sites, 3 runs (81 to 144 atoms): 53 to 412 s each on 16 vCPUs (AMD EPYC, Intel Xeon).", "r²SCAN relaxation, 17 runs (81 to 144 atoms): 20 to 277 s each on 8 vCPUs (AMD EPYC, Intel Xeon).", "r²SCAN single point, with a search for lower electronic states, in the DFT code, 4 runs (81 atoms): 194 to 256 s each on 8 vCPUs (AMD EPYC).", "PBEsol stresses of the perfect crystal, for its lattice, in the DFT code (3 atoms): 22 s on 16 vCPUs (AMD EPYC).", "PBEsol single point, with a search for lower electronic states, in the DFT code, 4 runs (81 atoms): 87 to 126 s each on 8 vCPUs (AMD EPYC, Intel Xeon).", "RPBE stresses of the perfect crystal, for its lattice, in the DFT code (3 atoms): 25 s on 16 vCPUs (AMD EPYC).", "RPBE single point, with a search for lower electronic states, in the DFT code, 4 runs (81 atoms): 96 to 165 s each on 8 vCPUs (AMD EPYC).", "r²SCAN single point, with a search for lower electronic states, in the DFT code, 2 runs (144 atoms): 22 to 30 s each on one H200.", "r²SCAN single point, with a search for lower electronic states, in the DFT code, 9 runs (144 atoms): 285 to 587 s each on 16 vCPUs (AMD EPYC, Intel Xeon).", "PBEsol single point, with a search for lower electronic states, in the DFT code (144 atoms): 207 s on 16 vCPUs (AMD EPYC).", "PBEsol single point, with a search for lower electronic states, in the DFT code, 4 runs (144 to 432 atoms): 15 to 30 s each on one H100.", "RPBE single point, with a search for lower electronic states, in the DFT code (144 atoms): 216 s on 16 vCPUs (AMD EPYC).", "RPBE single point, with a search for lower electronic states, in the DFT code, 4 runs (144 atoms): 16 to 24 s each on one H200.", "PBEsol single point, with a search for lower electronic states, in the DFT code, 2 runs (144 atoms): 22 to 28 s each on one H200.", "r²SCAN relaxation (432 atoms): 15 s on one H100.", "r²SCAN single point, with a search for lower electronic states, in the DFT code, 2 runs (432 atoms): 42 to 51 s each on one H100.", "RPBE single point, with a search for lower electronic states, in the DFT code, 2 runs (432 atoms): 23 to 31 s each on one H100."]}